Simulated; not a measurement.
{"formula": "MgNi2Ga", "space_group": "P4/mmm", "property": "electric field gradients and quadrupole couplings", "method": {"name": "r²SCAN", "program": "our DFT code", "known_error": "In our tests on 74 crystals, 83 quadrupole couplings of various elements lay typically 10% from the measured ones, and within 25% four times in five, though small ones can be far off."}, "notes": ["The gradients are for atoms at rest. Vzz is the tensor's principal value of largest size. A coupling is the size of eQVzz/h, for the isotope's tabulated quadrupole moment Q (Stone, IAEA, INDC(NDS)-0833, 2021).", "The gradient at Ni is less sure than the known error says. In our repeats of gradients over 0.3 × 10²¹ V/m² that passed our other checks, our DFT code's and VASP's sizes differed by over a quarter at 17 of 48 sites of Ni and 12 of 44 of Ir, against 4% of all others."], "caution": "Some of these results are doubtful; see the notes after them.", "values": {"sites": {"Mg": {"Vzz_1e21_V_per_m2": 0.25, "asymmetry": 0.0, "isotope": "25Mg", "quadrupole_coupling_size_MHz": 1.22, "highest_NQR_line_MHz": 0.365}, "Ni": {"Vzz_1e21_V_per_m2": -0.88, "asymmetry": 0.0, "isotope": "61Ni", "quadrupole_coupling_size_MHz": 3.46, "highest_NQR_line_MHz": 1.73}, "Ga": {"Vzz_1e21_V_per_m2": -1.49, "asymmetry": 0.0, "Vzz_axis": "along c", "isotope": "69Ga", "quadrupole_coupling_size_MHz": 6.17, "highest_NQR_line_MHz": 3.09}}}, "structure": {"cell": {"a": 2.939, "c": 5.936}, "sites": [["Mg", "1a", 0, 0, 0], ["Ni", "2h", 0.5, 0.5, 0.2776], ["Ga", "1b", 0, 0, 0.5]], "relaxed_in": "r²SCAN", "starting_structure": "a calculated one from the Open Quantum Materials Database"}, "ground_state": {"method": "r²SCAN", "program": "our DFT code", "energy_above_hull_meV_per_atom": 61, "magnetic_order": "none"}, "notes_on_the_results": {"notes": ["By Löwdin's projections, Ga's p orbital along the axis of Vzz holds 1.05 electrons, and the two across it 0.85 each on average. These counts move charge from anions to cations, so they compare only between sites with like neighbours, and to about 0.03 electron. In our tests such counts followed large changes of a gradient, but not always those of about 10%.", "At Mg and Ni, a coarser mesh of k-points may change the gradient by up to a quarter, or by 0.04 × 10²¹ V/m² where it is small.", "The remaining notes are on the crystal's structure and ground state.", "Another structure of this formula, one from the Materials Project in space group Fm-3m, lies 19 meV per atom below the crystal."]}, "run_times": {"this_property": ["Our DFT code, r²SCAN single point with electric field gradients (4 atoms, 18,772 k-points): 11 s on 16 vCPUs (AMD EPYC).", "Our DFT code, r²SCAN single point with electric field gradients (4 atoms, 7,744 k-points): 24 s on 4 vCPUs (AMD EPYC).", "Our DFT code, r²SCAN single point (4 atoms, 4,046 k-points): 21 s on 4 vCPUs (AMD EPYC).", "Together these used 5.9 vCPU-minutes."]}}